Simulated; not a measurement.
{"formula": "Li2MoO4", "space_group": "R-3", "property": "relaxed structure and ground state", "method": {"name": "r²SCAN+rVV10", "program": "dft", "in_general": "The crystal is relaxed with density functional theory in a plane-wave PAW code, using r²SCAN+rVV10, with spin. That is r²SCAN, a meta-GGA functional, with the nonlocal rVV10 term for dispersion forces. DFT starts from a learned potential's guess (PET-MAD or PET-OMat) where that lies near the starting structure, and from the starting structure too where the guess goes far. A few collinear magnetic orders are tried wherever a moment survives, and the relaxation keeps the starting symmetry unless such an order lowers it. All this is at 0 K, for perfectly ordered crystals, without zero-point energy, spin–orbit coupling or a Hubbard U."}, "values": {"volume_Å3_per_atom": 13.21, "density_g_per_cm3": 3.12, "formation_energy_eV_per_atom": -2.328, "cohesive_energy_eV_per_atom": 5.28, "band_gap_eV": 4.81, "least_direct_gap_eV": 4.85, "magnetic_order": "none"}, "structure": {"cell": {"a": 14.226, "c": 9.494}, "sites": [["Li", "18f", 0.0198, 0.2117, 0.4139], ["Li", "18f", 0.0243, 0.2143, 0.0847], ["Mo", "18f", 0.0204, 0.2159, 0.7493], ["O", "18f", 0.0014, 0.3292, 0.7481], ["O", "18f", 0.0888, 0.2147, 0.5943], ["O", "18f", 0.091, 0.2161, 0.9034], ["O", "18f", 0.0986, 0.2083, 0.25]], "relaxed_in": "r²SCAN+rVV10", "starting_structure": "a measured one from the Crystallography Open Database", "before_relaxation": {"space_group": "R-3", "cell": {"a": 14.318, "c": 9.576}, "sites": [["Li", "18f", 0.0194, 0.2117, 0.4139], ["Li", "18f", 0.0242, 0.2136, 0.0851], ["Mo", "18f", 0.0193, 0.2151, 0.7494], ["O", "18f", 0.0019, 0.3283, 0.7487], ["O", "18f", 0.0875, 0.2138, 0.5965], ["O", "18f", 0.0889, 0.2145, 0.9019], ["O", "18f", 0.0996, 0.2098, 0.2502]]}}, "measured": ["Measured at 150 K: a = 14.318 Å and c = 9.576 Å (Yip et al., Dalton Transactions, 2009; COD 7024042). The relaxed volume is 2.1% smaller. In the measured cell, the relaxed fractional coordinates put every atom within 0.04 Å of its measured place."], "notes_on_the_results": {"notes": ["Relaxed Li₂MoO₄: space group R-3, 42 atoms in the primitive cell, 13.21 Å³ per atom, 3.12 g/cm³", "Neighbours: Li1 and Li2 have 4 O at 1.92 to 1.97 Å [LiO₄ tetrahedron, angles 100 to 116°]. Mo has 4 O (1 at 1.76 and 3 at 1.77 Å) [MoO₄ tetrahedron]. O1, O2, O3 and O4 have 1 Mo at 1.76 to 1.77 Å and 2 Li at 1.92 to 1.97 Å. The shortest Li–Li distance is 3.13 Å and Li–Mo 3.18 Å.", "Formation energy: −2.328 eV per atom, from bcc Li (space group Im-3m), bcc Mo (space group Im-3m) and O₂ molecules.", "Magnetism: no moments survive from a start with parallel spins.", "Band gap (r²SCAN+rVV10): 4.81 eV, indirect, from Γ to a point near k = (0.04, 0.96, 0). The least direct gap is 4.85 eV, at a point near k = (0.01, 0.86, 0.03). Here k is in the reciprocal axes of the conventional cell."]}, "run_times": {"this_calculation": ["The learned potential PET-MAD, first guess at the structure, which DFT may not use (42 atoms): 11 s on 4 vCPUs (AMD EPYC).", "r²SCAN+rVV10 single point, 2 runs (42 atoms): 12 s (3×3×3 k-mesh, spin-polarised) and 14 s (80 k-points) on 16 vCPUs (Intel Xeon).", "r²SCAN+rVV10 relaxation (42 atoms, 3×3×3 k-mesh, 5 steps): 10 s on 16 vCPUs (Intel Xeon).", "r²SCAN+rVV10 single point with band energies, 3 runs (42 atoms, 3×3×3 k-mesh): from 11 s (bands at 19 k-points) to 19 s (bands at 23 k-points) on 16 vCPUs, summing to 47 s.", "Together these used 23 vCPU-minutes."]}}